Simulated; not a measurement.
{"formula": "Rb2UTaO6", "space_group": "Fm-3m", "property": "refractive index and optical absorption", "method": {"name": "r²SCAN+U by independent particles, moved to HSE06's gap, without excitons, local fields, phonons or spin–orbit coupling", "program": "dft", "known_error": "We have no test on magnets, and in our tests on 54 other crystals with direct gaps over 1.2 eV, it missed the refractive index measured below the gap by 3% on average."}, "notes": ["In a magnet one shift for all transitions is crude, and those within an ion's own shell, which colour many such crystals, are missing. With uranium, spin–orbit coupling could lower the edge by anything from almost nothing to about 1.2 eV, and no value from this spectrum is corrected for that. If p, d or f levels of uranium form a band edge, spin–orbit coupling mixes them, which can brighten a weak or forbidden transition, though not one that parity forbids. r²SCAN+U misplaces the f levels of uranium, so the transitions from or to them are unreliable.", "Spin–orbit coupling, which is left out, splits a partly filled f shell, and may change the gap and this spectrum markedly.", "The onsets share the error of HSE06's gap. We have no test on such magnets, and in our tests on four magnetic dioxides of actinides HSE06 missed the measured gap by 0.3 eV on average.", "The remaining notes are on the crystal's structure and ground state.", "The ground state's moments on uranium are the spins alone, without the orbital moments that spin–orbit coupling brings. The real moments on uranium, and their order, may be quite different, or they may vanish.", "In our tests on UO₂, CeO₂ and CeF₃, the gap in r²SCAN+U was about 1 to 3 eV too narrow (against the measured gaps in Chen and Kaltsoyannis, J. Phys. Chem. C 126, 11426, 2022; Lukens et al., Chemical Science, 2023; and Itoh et al., Journal of Luminescence, 2009).", "With spin–orbit coupling a gap in r²SCAN+U is usually too narrow, so it needn't be nearer the real one than the gap without.", "r²SCAN+U can choose the wrong magnetic order, or give one to a crystal that really has none."], "structure": {"cell": {"a": 8.371}, "sites": [["Rb", "8c", 0.25, 0.25, 0.25], ["U", "4a", 0, 0, 0], ["Ta", "4b", 0.5, 0.5, 0.5], ["O", "24e", 0.2601, 0, 0]], "relaxed_in": "r²SCAN+U (U = 1 eV on uranium)", "starting_structure": "a calculated one from the Alexandria database"}, "values": {"refractive_index_at_long_wavelengths": 2.08, "electronic_permittivity": 4.31, "refractive_index_at_589_nm": 2.13, "abbe_number": 26, "onset_of_direct_absorption_at_1_per_μm_eV": 4.73, "onset_above_band_gap_eV": 0.92, "onset_of_direct_absorption_at_10_per_μm_eV": 4.79, "direct_absorption_at_589_nm_per_μm": 0, "efficiency_of_an_ideal_solar_cell_0.5_μm_thick_by_direct_absorption_percent": 0.0}, "ground_state": {"method": "r²SCAN+U", "program": "dft", "energy_above_hull_meV_per_atom": 12, "magnetic_order": "antiferromagnetic"}, "notes_on_the_results": {"notes": ["Every transition is moved up by 1.25 eV, which makes the least direct gap 3.81 eV, as in HSE06. That is also its band gap.", "The transition across r²SCAN+U's least direct gap is forbidden or nearly so: its Kane energy 2|p|²/m is under 0.01 eV. The first transition at that point whose mean Kane energy is 1 eV or more lies 1.30 eV higher.", "Direct absorption that is under 1 per μm, but can still matter in a thick piece, begins at the least direct gap of 3.81 eV.", "The polarisations' onsets lie close together: their spread, from where one reaches 1 per μm to where all do, is 0.01 eV.", "Up to 11 eV, the mean ε₂, smoothed by 0.1 eV, has peaks of 6.6 at 6.5 eV, 6.3 at 7.5 eV and 2.9 at 9.5 eV."]}, "run_times": {"this_property": ["HSE06 single point with band energies, 2 runs (20 atoms, 36 k-points, bands at 3 k-points, spin-polarised): 2.4 min each on 16 vCPUs (Intel Xeon).", "PBEsol+U single point, 2 runs (20 atoms, 16 k-points, spin-polarised): 8 to 11 s each on 4 vCPUs (Intel Xeon).", "PBEsol+U search for the lowest filling of the orbitals (20 atoms, 16 k-points, spin-polarised, light settings): 39 s on 4 vCPUs (Intel Xeon).", "r²SCAN+U single point with independent-particle optics, 2 runs (20 atoms, 256 k-points, spin-polarised): 35 s (1 k-point for the optics, 67 empty bands) and 8.3 min (96 empty bands, k·p interpolation between the k-points) on 16 vCPUs (Intel Xeon).", "Together these used 3.7 vCPU-hours."]}}